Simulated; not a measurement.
{"title": "Diffusion of Ir through ZrN, by Zr vacancies", "series": ["Guests in ZrN, on the Zr site", "Ir in conducting nitrides, on a metal's site"], "method": "Plane-wave PAW DFT in our DFT code, in a neutral periodic cell of the ideal crystal, of fixed size, at 0 K, with no zero-point energy or spin–orbit coupling. The learned potential PET-OMat-S 1.0 proposed starting structures, and gives none of the values. r²SCAN relaxed them with quicker settings: a 2×2×2 k-mesh, a smearing of 0.2 eV, coarser grids, larger cores for a host's late metals, and plane waves that fade out around 390 eV. r²SCAN's energies are single points at those structures, on a 6×6×6 mesh (interpolated from a coarser one) with that cutoff at 570 eV and a search for lower electronic and magnetic states, and are extrapolated from a smearing of 0.1 eV to none. PBEsol, RPBE and optB86b-vdW gave single points on the coarse mesh, with spin only where r²SCAN has moments and with those structures stretched to each one's own lattice, and take r²SCAN's correction for the mesh.", "search": "The potential found 12 forms and tried 90 paths between them. r²SCAN then made 13 relaxations, screened the saddles that could matter by single points, and made 8 climbing-image elastic bands, from bent starts. No saddle's vibrations were calculated. The search allows one vacancy, within 5.9 Å of the guest, and at most one host atom on a wrong site, so it leaves out clusters of vacancies. This is diffusion through the perfect lattice, while in a real film grain boundaries are often much faster.", "definitions": "The migration barrier is the highest saddle of the lowest path found on which the guest can travel without end, over the defect's lowest form. The pair has to travel as a whole, so the vacancy must also get round the guest, or leave it and come back. A binding energy is positive where the two attract. The activation energies are the highest saddle over the lone guest on its site, with and without the cost of making the vacancy, and hold at low temperature while few guests are paired. But where a vacancy costs less than the binding energy, most guests on these sites are paired in equilibrium, so the one with equilibrium vacancies counts from the pair, and equals the migration barrier. Clusters aren't allowed for. A guest that prefers another sort of site has to pay that difference too. A removed host atom goes to a reservoir at either of two limits. Each is where the host meets that pure element (hexagonal close-packed Zr; N₂ gas) or, if that comes first, where the other element's vacancies cost nothing. Each method has its own limits, which are named as in r²SCAN. These are outer bounds, which ignore antisites, the host's other compounds and any that the guest would form. A relaxation volume is by how much the defect would swell a free crystal, and directions are on the conventional cell's three axes.", "known_errors": "Against measurements, the main method's activation energies with equilibrium vacancies, taken at a pure element's chemical potential or midway between the two and not at these records' narrower limits, were 51% off on average (2.25 eV, and at worst 101% too high, for Mo in MoSi₂) for 10 cases in TiC, ZrC, NbC, NiAl, MoSi₂, TiSi₂, CoSi₂ and TiN, and 9 were too high. That misses our mark for the values. The other functionals erred alike. The cell's size and the search's limits explain a part. The rest, which wasn't tested, is probably that real samples are off stoichiometry, and diffuse by clusters of defects or along boundaries. So diffusion in a real film may be many decades faster. The barrier wasn't checked apart from the other terms. In tests, a final mesh 1.6 times as dense moved 9 barriers by 0.01 eV on average (0.4% of their size, and 0.03 eV at most), and 21 vacancies' formation energies by 0.03 eV on average (1.4% of their size, and 0.13 eV at most). Cells of twice the size moved 14 barriers by 0.09 eV on average (3.0% of their size, and 0.39 eV at most), and 12 vacancies' formation energies by 0.07 eV on average (2.3% of their size, and 0.29 eV at most). VASP in our DFT code's place moved 7 barriers by 0.01 eV on average (0.3% of their size, and 0.02 eV at most), and 4 vacancies' formation energies by 0.01 eV on average (0.3% of their size, and 0.02 eV at most). The search can miss a lower path or form. Of 53 routes that a test searched again, twice as hard and with other potentials, 4 ended with a saddle or a resting form over 0.1 eV lower, and 2 with one that much higher, by up to 23% of the barrier. Binding energies are less sure in proportion. The denser mesh moved 7 of them by 0.03 eV on average (9% of their size, and 0.06 eV at most), and the larger cells moved 10 by 0.04 eV (10%, and 0.14 eV at most).", "host": {"name": "ZrN", "structure": "rock salt", "space_group": "Fm-3m (225)", "r²SCAN lattice constants, Å": [4.586, 4.586, 4.586], "r²SCAN bulk modulus, GPa": 262, "supercell": "128 sites, at least 12.97 Å from their images", "formation energy, eV per atom": {"r²SCAN": -1.94, "PBEsol": -1.94, "RPBE": -1.54, "optB86b-vdW": -1.95}, "r²SCAN mean Bader charges, e": {"Zr": 1.98, "N": -1.98}, "r²SCAN chemical potentials, in eV from the pure elements'": {"Zr-rich (where N vacancies cost nothing)": {"Zr": -0.4, "N": -3.48}, "N-rich (where Zr vacancies cost nothing)": {"Zr": -2.62, "N": -1.26}}}, "values": {"migration barrier, eV": {"r²SCAN": 2.6, "PBEsol": 2.64, "RPBE": 2.4, "optB86b-vdW": 2.62}, "vacancy's formation energy, eV": {"against pure Zr": {"r²SCAN": 2.62, "PBEsol": 3.44, "RPBE": 2.42, "optB86b-vdW": 3.21}, "Zr-rich (where N vacancies cost nothing)": {"r²SCAN": 2.21, "PBEsol": 2.97, "RPBE": 1.97, "optB86b-vdW": 2.82}, "N-rich (where Zr vacancies cost nothing)": {"r²SCAN": 0.0, "PBEsol": 0.0, "RPBE": 0.0, "optB86b-vdW": 0.0}}, "activation energy with equilibrium vacancies, eV": {"Zr-rich (where N vacancies cost nothing)": {"r²SCAN": 4.73, "PBEsol": 5.5, "RPBE": 4.26, "optB86b-vdW": 5.32}, "N-rich (where Zr vacancies cost nothing)": {"r²SCAN": 2.6, "PBEsol": 2.64, "RPBE": 2.4, "optB86b-vdW": 2.62}}, "binding energy of the lowest pair, eV": {"r²SCAN": 0.08, "PBEsol": 0.11, "RPBE": 0.11, "optB86b-vdW": 0.12}, "activation energy at a fixed concentration of vacancies, eV": {"r²SCAN": 2.52, "PBEsol": 2.53, "RPBE": 2.29, "optB86b-vdW": 2.5}, "the path's highest hop that moves the guest": {"in which": "an atom of Zr moves 3.01 Å and the guest moves 1.39 Å", "its top over the lowest pair, eV": {"r²SCAN": 2.6, "PBEsol": 2.64, "RPBE": 2.4, "optB86b-vdW": 2.62}}, "directions": "That barrier is for travel in all three dimensions.", "agreement": "r²SCAN, PBEsol, RPBE and optB86b-vdW put the migration barrier from 2.40 to 2.64 eV, a spread of 9% of r²SCAN's value."}, "rates": {"about": "Each is log₁₀ of a rate in s⁻¹, as ν exp(−E/kT) with that functional's energy. ν is 2.9 THz, the frequency in a sine-shaped well of the limiting hop's r²SCAN height, length and mass. That leaves out the entropy and the number of equivalent hops, which can add two or more decades, and an error of 0.1 eV is 0.75 decades at 400 °C.", "one pair's passages over the highest saddle": {"100 °C": {"r²SCAN": -22.6, "PBEsol": -23.2, "RPBE": -19.9, "optB86b-vdW": -22.9}, "400 °C": {"r²SCAN": -7.0, "PBEsol": -7.3, "RPBE": -5.5, "optB86b-vdW": -7.1}, "800 °C": {"r²SCAN": 0.3, "PBEsol": 0.1, "RPBE": 1.2, "optB86b-vdW": 0.2}}}, "the lowest form, in r²SCAN": {"form": "The guest lies off the sites, 1.0 Å from the nearest. Empty sites: Zr (1.0 Å from the guest), Zr (2.2 Å from the guest).", "guest's nearest atoms' distances, Å": {"N": [1.98, 1.98]}, "guest's Bader charge, e": -0.05, "guest's Bader volume, Å³": 19.8, "guest's moment, μB": 0.0, "relaxation volume, Å³": 1.5, "atoms around the guest (x y z from it, Å)": "N -0.01 1.79 -0.84; N -0.01 -0.85 1.79; N 2.44 -0.75 -0.75; N -2.45 -0.75 -0.75; Zr 2.21 1.54 -0.63; Zr 2.21 -0.64 1.54; Zr -2.22 1.54 -0.63; Zr -2.23 -0.64 1.54; N -0.01 -0.76 -3.14; N -0.01 -3.15 -0.75; N 2.43 1.62 1.62; N -2.44 1.62 1.62; Zr -0.01 1.51 -3.01; Zr -0.01 -3.02 1.51"}, "the highest saddle, in r²SCAN": {"on a hop in which": "an atom of Zr moves 3.01 Å and the guest moves 1.39 Å", "guest's nearest atoms' distances, Å": {"N": [2.02, 2.05, 2.45], "Zr": [2.58]}, "guest's Bader charge, e": -0.27, "guest's Bader volume, Å³": 17.8, "guest's moment, μB": 0.0, "relaxation volume, Å³": 5.7, "atoms around the guest (x y z from it, Å)": "N 1.92 0.62 -0.07; N -0.69 -1.93 -0.08; N -0.79 0.60 2.24; Zr 1.80 -1.85 -0.07; N -0.65 0.60 -2.51; Zr 1.60 0.60 2.18; Zr -0.59 -1.73 2.19; Zr 1.64 0.52 -2.32; Zr -0.57 -1.69 -2.31; Zr -1.95 2.22 0.56; N -3.00 0.50 -0.03; N -0.41 3.13 -0.31; Zr 1.66 2.82 -0.03; N 1.72 -1.76 2.23; Zr -2.90 -1.75 -0.07; N 1.73 -1.79 -2.37"}, "path": {"about": "Energies here are r²SCAN's with the quicker settings, over form A, which is the lowest with the final ones. These hops can be repeated without end, and each round advances the guest by 1.62 Å along [1 0 1] on average.", "forms": {"A": {"energy, eV": 0.0, "form": "The guest lies off the sites, 1.0 Å from the nearest. Empty sites: Zr (1.0 Å from the guest), Zr (2.2 Å from the guest)."}, "B": {"energy, eV": 0.46, "form": "The guest lies off the sites, 0.8 Å from the nearest. Empty sites: Zr (0.8 Å from the guest), Zr (3.4 Å from the guest)."}}, "hops": [{"from": "A", "to": "A", "in which": "the guest moves 1.24 Å", "top, eV": 0.73}, {"from": "A", "to": "B", "in which": "the guest moves 1.3 Å", "top, eV": 0.55}, {"from": "B", "to": "B", "in which": "an atom of Zr moves 3.01 Å and the guest moves 1.39 Å", "top, eV": 2.62}, {"from": "B", "to": "A", "in which": "the guest moves 1.3 Å", "top, eV": 0.55}]}, "run_times": ["r²SCAN relaxation of the perfect supercell, in our DFT code (128 atoms): 57 s on 16 vCPUs (AMD EPYC).", "r²SCAN single points at the full cutoff, on the fine mesh with a search for lower electronic states, and on the coarse mesh, in our DFT code, 2 runs (127 to 128 atoms): 404 to 937 s each on 32 vCPUs (AMD EPYC, AMD EPYC 9755).", "single points in PBEsol, RPBE, optB86b-vdW, in our DFT code, 2 runs (127 to 128 atoms): 198 to 714 s each on 8 vCPUs (AMD EPYC, Intel Xeon).", "relaxations of a reference crystal or molecule in each functional, in our DFT code, 8 runs (1 to 2 atoms): 7 to 32 s each on 8 vCPUs (AMD EPYC, Intel Xeon).", "a search for forms and paths with the learned potential PET-OMat-S 1.0, which only proposes structures (127 atoms): 557 s on 8 vCPUs (Intel Xeon).", "a stretch of the search for the lowest path, which is many r²SCAN relaxations and elastic bands, in our DFT code (127 atoms): 175 s on one H100.", "r²SCAN single points at the full cutoff, on the fine mesh with a search for lower electronic states, and on the coarse mesh, in our DFT code, 4 runs (127 to 128 atoms): 36 to 65 s each on one H100.", "single points in PBEsol, RPBE, optB86b-vdW, in our DFT code, 2 runs (127 to 128 atoms): 11 to 47 s each on one H100.", "a search for single sites' forms with the learned potential PET-OMat-S 1.0, which only proposes structures, 2 runs (127 to 128 atoms): 68 to 369 s each on 4 vCPUs (AMD EPYC, Intel Xeon).", "r²SCAN relaxations of one site, in our DFT code, 2 runs (127 to 128 atoms): 60 to 308 s each on 8 vCPUs (AMD EPYC, AMD EPYC 9755)."]}